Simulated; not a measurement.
{"material": "amorphous SiO₂/largely crystalline HfO₂ with an oxide layer of 75% Gd and 25% Ca", "family": "dipole layers between amorphous silica and largely crystalline hafnia", "design": {"dopant": "Gd", "codopant": "Ca", "share": 25}, "added_cations_1e14_per_cm2": {"Ca": 1.81, "Gd": 5.44}, "method": "Learned potentials made this structure. NEP89 quenched the two films, and PET-MAD relaxed them, and then, with every mass set to 25 u, melted the middle of the stack at 5000 K, held it at 3200 K for 4.5 ps, cooled it to 1400 K in 9 ps and then to 100 K, and relaxed it. r²SCAN in VASP at 420 eV (PAW, Γ point, dipole correction) then relaxed it for up to 12 steps, towards 0.12 eV/Å. Atoms tagged 0 stayed where the potentials put them, and those tagged 2 moved as one body. A threshold shift is the vacuum step of a blank, which is the same stack with a layer of HfO₂, less this stack's. The learned potential is poor for open 4f shells, so it melted Y in place of Gd, and only the DFT relaxation tells the two apart. There Gd is trivalent, with its 4f electrons held in the core, so their levels are left out of the gap. Our DFT code has no PAW file of Eu, Gd or Yb with 4f in the core, so VASP calculated these cells. The undoped ones are our DFT code's.", "check_against_measurements": "This method missed its check: for six elements, differences between mean shifts were 0.32 V off, where 0.25 was allowed and predicting no change gives 0.44. That supports a large change's direction, and not its size. The other quantities are unchecked. No measured shift was compared for Ca. Measured with Gd alone, in other stacks: about −0.35 V from a cap of unknown dose, though +0.11 V without the gate's silicon overlayer (Caraveo-Frescas et al., Applied Physics Letters, 2012).", "limits": "There is no silicon channel, gate metal or fixed charge, and the layer was put at the interface by hand. The potentials have no explicit long-range electrostatics. PET-MAD's energies favour large dipoles more than r²SCAN's do, so it probably exaggerates differences between layers. The slab's free faces can set its gap. The melt's height is fixed by an assumed volume for each oxide, which the added thickness mostly repeats.", "note": "This is one small glass. Its step scatters from glass to glass by 0.6 to 1.2 V, depending on the layer, so only the mean of many is a prediction. A state's shares are of its weight inside VASP's PAW spheres, and another division would give other shares.", "zero_of_the_shifts": "The blank only adds HfO₂ to HfO₂, which should shift nothing, yet its vacuum step lies 0.26 ± 0.05 V from that of the stack with no layer, for an unknown cause. So the zero of these shifts is unsure by about that much, and those from the blank were mostly more negative than the measured ones.", "threshold_shift_of_all_cells_V": {"mean": -0.67, "standard_error": 0.079, "cells": 127, "mean_from_the_stack_with_no_layer": -0.409}, "r2SCAN": {"vacuum_step_hafnia_less_silica_eV": -1.746, "slab_gap_eV": 3.802, "highest_filled_state_shares": {"O": 0.89, "Si": 0.0, "Hf": 0.04, "Gd": 0.07, "Ca": 0.0}, "lowest_empty_state_shares": {"O": 0.17, "Si": 0.0, "Hf": 0.83, "Gd": 0.0, "Ca": 0.0}, "threshold_shift_V": 0.056, "largest_force_left_eV_per_angstrom": 0.442, "dopants": {"Ca": {"effective_coordination_number": 5.44, "oxygen_bond_angstrom": 2.436, "share_of_its_oxygens_on_Si": 0.2, "share_of_its_oxygens_on_Hf": 0.9}, "Gd": {"effective_coordination_number": 5.29, "oxygen_bond_angstrom": 2.303, "share_of_its_oxygens_on_Si": 0.27, "share_of_its_oxygens_on_Hf": 0.68}}, "Si_O_Si_bridges": 44, "oxygens_on_one_Si": 8, "O_O_bonds": 0}, "structure_from_the_learned_potentials": {"cell_angstrom": [10.5, 10.5, 29.0], "elements": "O O O O O O O O O Si O O Si Si O Si Si Si O O O O O O O Si O O O O O Si O O O O O O O O O O Si Si Si O Si O O O Si O O O Si Si O O Si Si Si O Si O Si Si O O Si O Si Si O Hf O O O O O O O Hf Hf O O O Hf Hf O Hf O O O Hf Hf O Hf O O O Hf O O O O O O Hf O O O O Hf O O Hf O Hf Hf O O O O Hf O Hf O O O O O Hf O Hf Hf O Hf Hf O Hf O Hf O O O O O Gd Ca Gd Gd Ca O Gd O O O Gd O O O Gd O", "tags": "1001000100101011101011011101100011011110001100100000001011101111101100002221211212211121211222111111121212112122211111221221121112222212212221221111111111111111111", "positions_angstrom": [[4.377, 2.943, 8.863], [7.977, 2.748, 6.847], [0.426, 9.484, 7.429], [2.287, 0.587, 12.532], [2.584, 2.646, 5.719], [4.185, 0.449, 6.18], [9.515, 9.741, 5.242], [1.674, 5.938, 9.879], [2.039, 4.202, 7.746], [7.746, 1.691, 8.042], [0.167, 1.192, 11.075], [6.371, 1.012, 7.586], [3.213, 1.781, 9.151], [0.568, 9.525, 5.803], [6.158, 4.872, 13.377], [5.098, 4.395, 9.298], [1.31, 6.534, 11.338], [9.56, 9.828, 8.217], [6.343, 10.211, 10.218], [1.297, 8.131, 5.305], [8.336, 6.037, 10.212], [3.889, 0.416, 9.712], [8.597, 4.931, 5.605], [7.856, 7.612, 12.378], [7.429, 2.112, 9.574], [2.089, 4.257, 13.397], [0.085, 3.268, 6.217], [8.671, 5.162, 12.785], [4.38, 6.541, 12.375], [8.351, 9.051, 7.462], [9.152, 0.88, 8.047], [5.559, 10.349, 6.838], [3.697, 4.021, 13.064], [10.281, 6.943, 11.547], [2.138, 6.81, 7.481], [2.346, 2.343, 10.407], [9.646, 9.584, 9.822], [5.78, 1.817, 11.708], [1.65, 5.481, 12.462], [9.245, 4.48, 8.189], [2.243, 1.184, 7.872], [7.773, 6.522, 7.556], [8.744, 6.424, 11.742], [3.871, 7.987, 11.862], [9.147, 3.828, 6.681], [1.614, 5.299, 5.423], [4.87, 4.973, 12.428], [8.038, 7.598, 5.22], [1.598, 0.23, 5.47], [6.657, 4.666, 8.816], [1.607, 3.85, 6.227], [4.051, 5.562, 8.739], [10.165, 6.702, 6.585], [6.602, 9.758, 5.699], [6.876, 1.154, 10.79], [1.216, 6.734, 6.146], [1.834, 4.612, 14.929], [4.221, 9.134, 12.94], [4.951, 9.7, 9.608], [2.69, 1.112, 6.302], [7.657, 4.671, 14.0], [2.188, 7.9, 11.755], [9.609, 10.479, 11.208], [4.414, 8.39, 10.399], [1.531, 1.762, 11.708], [8.066, 5.465, 8.737], [5.137, 4.53, 10.906], [8.201, 0.666, 11.579], [8.619, 6.443, 6.184], [5.19, 9.317, 8.07], [2.451, 5.576, 8.494], [8.099, 9.102, 5.85], [5.586, 3.923, 21.963], [4.116, 7.424, 23.35], [2.821, 2.177, 23.725], [2.296, 8.011, 14.976], [5.263, 9.173, 23.776], [4.187, 9.469, 19.592], [9.68, 2.162, 20.126], [8.116, 3.925, 21.773], [5.989, 4.707, 17.322], [6.703, 5.673, 22.254], [1.452, 2.177, 22.25], [0.401, 4.016, 18.387], [9.416, 6.19, 19.531], [8.052, 7.446, 17.472], [1.453, 9.175, 22.248], [6.343, 6.567, 16.538], [0.014, 2.173, 23.777], [8.016, 8.939, 13.849], [9.673, 8.751, 14.933], [2.822, 9.178, 23.723], [2.82, 5.68, 23.724], [4.116, 0.424, 23.353], [9.62, 4.162, 19.932], [8.191, 3.886, 18.592], [7.719, 7.5, 19.494], [1.936, 2.213, 20.141], [7.99, 3.172, 14.518], [6.746, 0.073, 14.004], [2.461, 0.319, 19.56], [2.866, 7.425, 21.766], [2.663, 7.154, 18.524], [5.261, 5.673, 23.776], [0.382, 7.238, 17.342], [8.071, 5.676, 23.729], [3.914, 1.204, 18.529], [5.905, 0.444, 19.016], [0.336, 3.926, 21.964], [6.812, 9.23, 20.159], [0.337, 7.426, 21.963], [0.015, 9.175, 23.776], [9.367, 7.425, 23.356], [5.77, 7.362, 18.488], [6.19, 2.204, 19.966], [6.114, 4.184, 19.171], [6.874, 5.725, 20.199], [7.126, 1.522, 15.306], [4.115, 3.923, 23.354], [8.116, 0.425, 21.771], [9.489, 8.705, 19.397], [8.072, 2.177, 23.73], [8.118, 7.424, 21.771], [9.429, 0.222, 19.99], [1.341, 5.578, 20.196], [6.704, 2.176, 22.256], [1.486, 9.088, 20.202], [3.464, 0.304, 15.232], [3.027, 3.865, 17.496], [2.866, 0.426, 21.767], [5.588, 0.426, 21.964], [9.369, 0.424, 23.354], [0.338, 0.425, 21.96], [1.451, 5.677, 22.25], [0.663, 7.363, 19.309], [5.263, 2.174, 23.78], [6.704, 9.175, 22.253], [2.477, 4.044, 19.339], [5.59, 7.424, 21.962], [9.366, 3.924, 23.357], [8.072, 9.178, 23.728], [4.184, 7.406, 19.676], [2.864, 3.926, 21.769], [0.013, 5.676, 23.778], [8.838, 0.727, 16.079], [7.801, 5.622, 15.33], [4.444, 6.839, 16.083], [1.26, 9.309, 13.659], [9.356, 5.552, 17.082], [9.429, 9.262, 17.027], [4.383, 8.809, 15.108], [9.72, 2.108, 17.645], [5.3, 2.308, 14.805], [4.489, 1.042, 13.219], [4.261, 5.125, 19.685], [0.524, 0.329, 18.504], [6.03, 1.032, 17.068], [4.004, 2.073, 16.486], [9.886, 9.595, 12.526], [6.639, 8.167, 15.152], [1.32, 2.946, 12.806], [2.378, 6.257, 16.328], [8.069, 0.421, 18.641]]}, "structure_after_r2SCAN": {"cell_angstrom": [10.5, 10.5, 29.0], "elements": "O O O O O O O O O Si O O Si Si O Si Si Si O O O O O O O Si O O O O O Si O O O O O O O O O O Si Si Si O Si O O O Si O O O Si Si O O Si Si Si O Si O Si Si O O Si O Si Si O Hf O O O O O O O Hf Hf O O O Hf Hf O Hf O O O Hf Hf O Hf O O O Hf O O O O O O Hf O O O O Hf O O Hf O Hf Hf O O O O Hf O Hf O O O O O Hf O Hf Hf O Hf Hf O Hf O Hf O O O O O Gd Ca Gd Gd Ca O Gd O O O Gd O O O Gd O", "tags": "1001000100101011101011011101100011011110001100100000001011101111101100002221211212211121211222111111121212112122211111221221121112222212212221221111111111111111111", "positions_angstrom": [[4.402, 2.919, 8.77], [7.977, 2.748, 6.847], [0.426, 9.484, 7.429], [2.417, 0.493, 12.367], [2.584, 2.646, 5.719], [4.185, 0.449, 6.18], [9.515, 9.741, 5.242], [1.674, 5.868, 9.871], [2.039, 4.202, 7.746], [7.746, 1.691, 8.042], [0.262, 1.163, 10.964], [6.371, 1.012, 7.586], [3.252, 1.77, 9.117], [0.568, 9.525, 5.803], [6.301, 4.624, 13.245], [5.09, 4.367, 9.264], [1.374, 6.444, 11.338], [9.56, 9.828, 8.217], [6.353, 10.209, 10.265], [1.297, 8.131, 5.305], [8.343, 6.131, 10.159], [3.93, 0.41, 9.717], [8.597, 4.931, 5.605], [8.037, 7.497, 12.48], [7.484, 2.106, 9.578], [2.106, 4.145, 13.387], [0.085, 3.268, 6.217], [8.773, 4.919, 12.483], [4.575, 6.418, 12.313], [8.351, 9.051, 7.462], [9.152, 0.88, 8.047], [5.559, 10.349, 6.838], [3.754, 4.044, 13.233], [10.36, 6.869, 11.528], [2.138, 6.81, 7.481], [2.43, 2.371, 10.38], [9.69, 9.529, 9.806], [5.981, 1.86, 11.745], [1.711, 5.341, 12.415], [9.245, 4.48, 8.189], [2.243, 1.184, 7.872], [7.773, 6.522, 7.556], [8.831, 6.344, 11.687], [3.995, 7.828, 11.798], [9.147, 3.828, 6.681], [1.614, 5.299, 5.423], [4.945, 4.826, 12.412], [8.038, 7.598, 5.22], [1.598, 0.23, 5.47], [6.657, 4.666, 8.816], [1.607, 3.85, 6.227], [4.051, 5.562, 8.739], [10.165, 6.702, 6.585], [6.602, 9.758, 5.699], [7.0, 1.131, 10.797], [1.216, 6.734, 6.146], [1.628, 4.467, 14.891], [4.339, 8.971, 12.871], [4.984, 9.678, 9.609], [2.69, 1.112, 6.302], [7.843, 4.345, 13.711], [2.325, 7.744, 11.742], [9.75, 10.426, 11.184], [4.481, 8.327, 10.346], [1.625, 1.686, 11.63], [8.066, 5.465, 8.737], [5.038, 4.361, 10.879], [8.319, 0.574, 11.556], [8.619, 6.443, 6.184], [5.19, 9.317, 8.07], [2.451, 5.576, 8.494], [8.099, 9.102, 5.85], [6.073, 3.463, 21.597], [4.603, 6.963, 22.984], [3.308, 1.716, 23.359], [2.852, 7.78, 14.88], [5.75, 8.713, 23.41], [4.682, 9.061, 19.206], [10.058, 1.702, 19.769], [8.603, 3.464, 21.407], [6.331, 4.288, 16.992], [7.19, 5.213, 21.888], [1.939, 1.716, 21.884], [0.822, 3.538, 18.118], [9.965, 5.728, 19.405], [8.605, 6.691, 17.293], [1.94, 8.715, 21.882], [6.857, 6.157, 16.31], [0.501, 1.713, 23.411], [8.522, 8.919, 13.791], [10.221, 8.408, 14.717], [3.309, 8.718, 23.357], [3.307, 5.219, 23.358], [4.603, -0.037, 22.987], [9.895, 3.69, 19.528], [8.574, 3.382, 18.131], [8.233, 6.979, 19.239], [2.345, 1.76, 19.814], [8.164, 2.829, 14.178], [6.782, -0.309, 13.823], [2.91, -0.112, 19.238], [3.353, 6.965, 21.4], [3.169, 6.817, 18.186], [5.748, 5.212, 23.41], [0.845, 6.806, 17.039], [8.558, 5.216, 23.364], [4.386, 0.889, 18.351], [6.325, -0.028, 18.694], [0.823, 3.466, 21.598], [7.323, 8.782, 19.812], [0.824, 6.965, 21.597], [0.502, 8.715, 23.41], [9.854, 6.964, 22.99], [6.274, 6.9, 18.256], [6.69, 1.738, 19.611], [6.514, 3.724, 18.808], [7.4, 5.175, 19.848], [7.298, 1.192, 14.989], [4.602, 3.462, 22.988], [8.603, -0.035, 21.405], [9.946, 8.247, 19.059], [8.56, 1.716, 23.365], [8.605, 6.964, 21.406], [9.88, -0.223, 19.618], [1.942, 5.212, 19.843], [7.191, 1.715, 21.89], [1.967, 8.645, 19.855], [3.468, 0.031, 15.017], [3.393, 3.545, 17.196], [3.353, -0.035, 21.401], [6.075, -0.035, 21.598], [9.856, -0.037, 22.988], [0.824, -0.035, 21.594], [1.938, 5.216, 21.884], [1.121, 6.933, 18.972], [5.75, 1.714, 23.414], [7.191, 8.714, 21.887], [2.87, 3.612, 19.044], [6.077, 6.964, 21.597], [9.853, 3.464, 22.991], [8.559, 8.717, 23.363], [4.646, 6.953, 19.38], [3.351, 3.465, 21.403], [0.5, 5.215, 23.412], [9.021, 0.216, 15.478], [8.174, 5.254, 15.026], [5.056, 6.607, 15.709], [1.705, 9.211, 13.768], [10.087, 5.056, 16.4], [9.55, 8.678, 16.737], [4.967, 8.687, 15.012], [10.081, 1.605, 17.254], [5.494, 1.986, 14.596], [4.613, 0.774, 12.974], [4.725, 4.718, 19.358], [0.98, -0.06, 18.215], [6.303, 0.466, 16.707], [4.233, 1.697, 16.279], [10.129, 9.585, 12.503], [7.436, 8.064, 15.351], [1.417, 2.805, 12.8], [2.943, 5.973, 16.061], [8.533, -0.05, 18.211]]}, "run_times": ["melt and quench of 2 cells with the learned potential PET-MAD, 64 runs (163 atoms): 2,271 to 5,568 s each on 4 vCPUs (AMD EPYC, Intel Xeon).", "r²SCAN relaxation in VASP, 127 runs (163 atoms): 936 to 10,244 s each on 16 vCPUs (AMD EPYC, Intel Xeon).", "HSE06 single point in VASP, 4 runs (163 atoms): 1,462 to 2,427 s each on 16 vCPUs (AMD EPYC, Intel Xeon)."]}